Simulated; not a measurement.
{"formula": "InGaO3", "space_group": "P6_3/mmc", "property": "point defect", "of": {"defect": "Mg on In's site"}, "method": {"name": "r²SCAN supercell at one k-point, searched from several starting structures in PBEsol, relaxed in VASP, given its energies by single points in our DFT code, corrected for its size, and set against HSE06's band edges, with VASP's changes of energy in a larger supercell of 190 atoms", "program": "VASP 6.6.1 for the supercells' structures, with our DFT code for their energies, our DFT code for the band edges and the permittivity, and pydefect 0.10.1 for the correction", "known_error": "Twenty-four acceptors' levels were 0.26 eV from measured ones on average, and mostly too deep, and localised holes were up to 0.8 eV too deep; formation energies were 0.5 eV off for Schottky and Frenkel pairs, nearly all in halides, and a like calculation of neutral oxygen vacancies was 0.8 eV off; those tests had no larger supercell, with which 21 acceptors' error fell from 0.22 to 0.16 eV. All those tests but the oxygen vacancies' had VASP's energies for the supercells, and not our DFT code's. The cells weren't relaxed again in our DFT code, which would usually change the energies only slightly. A capture's relaxation and emission peak are more sensitive to that."}, "notes": ["Charges from +3 to −1 were calculated, in a supercell of 90 atoms whose images lie 10.0 Å apart. There, at one mean-value k-point, away from Γ, VASP relaxed 22 defect structures with PBEsol, and then, with r²SCAN, the best at each charge that the defect held. A relaxation stops, often at its first step in the second functional, once it is predicted to gain under 4 meV more in the first or 8 meV in the second, and that gain is counted. One that runs out of steps may have up to 50 meV left. The size correction (after Kumagai and Oba) uses a static permittivity of 9.6 to 16.1 by axis.", "O₂ is taken as no richer than at 1000 K and 1 bar, and all else is at 0 K.", "The remaining notes are on the crystal's structure and ground state.", "The gap of an oxide of Zn, Cd, In or tetravalent Sn in r²SCAN is often half the real one."], "caution": "Some of these results are doubtful; see the notes after them.", "structure": {"cell": {"a": 3.321, "c": 12.045}, "sites": [["In", "2a", 0, 0, 0], ["Ga", "2c", "1/3", "2/3", 0.25], ["O", "2b", 0, 0, 0.25], ["O", "4f", "1/3", "2/3", 0.0875]], "relaxed_in": "r²SCAN", "starting_structure": "a measured one from the Crystallography Open Database"}, "values": {"host_band_gap_eV": 3.28, "stable_charges": null, "transition_levels": [{"charges": "+2/+1", "above_valence_band_eV": null, "below_conduction_band_eV": null}, {"charges": "+1/0", "above_valence_band_eV": null, "below_conduction_band_eV": null}, {"charges": "0/-1", "above_valence_band_eV": 0.93, "below_conduction_band_eV": 2.35, "kind": "hole localised at the defect"}], "formation_energy_with_fermi_level_at_valence_band_top_eV": {"+2": 1.55, "+1": null, "0": 2.42, "-1": 3.35}, "formation_energy_with_fermi_level_in_mid_gap_eV": 1.71, "growth_for_these_energies": {"favours_the_defect": "most", "chemical_potentials_from_elements_at_0_K_eV": {"Mg": -5.19, "In": -2.98}, "in_equilibrium_with": ["O₂ gas at 1000 K and 1 bar", "solid In₂O₃ from the Materials Project", "solid MgGa₂O₄ from OQMD"]}, "unpaired_electrons": {"+2": 1, "+1": 0, "0": 1, "-1": 0}, "capture_of_a_carrier": {"charge_before": 0, "captures": "electron", "zero_phonon_line_eV": 2.35, "relaxation_energy_eV": 1.03, "mean_phonon_energy_meV": 52, "huang_rhys_factor": 19.7, "classical_barrier_to_nonradiative_capture_eV": 0.42, "emission_peak_if_radiative_eV": 1.32, "emission_width_at_300_K_eV": 0.62}}, "ground_state": {"method": "r²SCAN", "program": "our DFT code", "energy_above_hull_meV_per_atom": 0, "magnetic_order": "none"}, "notes_on_the_results": {"notes": ["Aligned by the mean electrostatic potential, HSE06's valence-band top lies 0.80 eV below r²SCAN's, and its conduction-band bottom 0.25 eV above r²SCAN's, whose gap is 2.22 eV with the supercell's settings. Unless it is said below, a deep level stays put while those edges move, so its depth changes by that edge's shift.", "The formation energies and levels are from single points in our DFT code with r²SCAN, at the same k-point, on the structures that VASP relaxed: the perfect cell's and the defect's at charges of +3, +2, +1, 0 and −1, and also as the trapped hole distorts it. The elements' energies are our DFT code's too, as the chemical potentials are. The structures, the spins, the orbitals that decide which states count, the changes in the larger supercell and the relaxation that follows a capture are VASP's. So are r²SCAN's own gap and band edges above, and the energy by which the perfect crystal traps a carrier, which therefore compares only roughly with the energies here.", "With r²SCAN, VASP also relaxed the states that are stable or nearly so in a larger supercell, of 190 atoms whose images lie 13.8 Å apart, and corrected them likewise. That changed their energies by 0.00 eV at +2, +0.02 eV at +1, −0.08 eV at 0 with the hole trapped and −0.01 eV at −1. The results include those changes, while the structures, the relaxation that follows a capture and any other state's energy are the first cell's. Counting from the valence-band top, the first cell alone gave (+2/0) unsettled at 0.47 eV; (0/−1) at 0.87 eV.", "The charges' crossing (+2/−1) lies 0.60 eV above the valence-band top. At the level (0/−1) the hole is localised on a pair of O that were 2.77 Å apart. Its energy is taken from the orbital that it empties, in the distorted cell with that orbital filled, since r²SCAN would spread it out, and moves with the valence-band top from r²SCAN to HSE06.", "At a charge of −1, it has 6 O at 2.15 Å, where In had 6 O at 2.19 Å. At a charge of +2, with one unpaired electron and 84% of the atoms' spin on two O, it has 7 O at 1.97 to 2.39 Å, where In had 6 O at 2.19 Å, and lies 0.6 Å off the site, and 2 O atoms have moved 1.0 Å off their sites, and two O have formed a bond of 1.35 Å. At a charge of 0 the defect has the localised hole. It is shared by two O, which close from 2.77 to 2.49 Å and hold 42% and 37% of its orbital.", "At a charge of 0 the defect can capture an electron from the conduction-band bottom, which frees 2.35 eV. The atoms then move, by 2.6 amu^½ Å in mass-weighted distance, and give 1.03 eV to phonons, so the emission peaks at 1.32 eV. Of that relaxation, 0.27 eV is the correction for the cell's size, mostly for the ions' polarisation beyond it. The motion and its forces are only those within the cell. By the forces that set off that motion, the phonons' mean energy is 52 meV, and so the Huang–Rhys factor is 20. That makes the band 0.55 eV wide at half its height in the cold, and 0.62 eV at 300 K. The two states' parabolas cross 0.42 eV up, which is the classical barrier to capture without light. Any error in HSE06's gap passes into these energies. Stiff modes rule the phonons' mean energy, so the Huang–Rhys factor is a lower bound. In our tests in GaN, this method's emission peaks were 0.15 to 0.9 eV too low.", "The closed shell at a charge of +1 came out unstable beside a stable open one, from whose structure it wasn't started. So a lower form or spin of it may have been missed, and its energy and levels aren't settled. By this method a hole also traps itself in the perfect crystal, by 0.58 eV, so no more than the rest of its depth binds it to the defect.", "These numbers aren't settled, and are only for information. The charges that came out stable are +2, 0 and −1. With the Fermi level at the valence-band top, the formation energy came out at 2.36 eV at a charge of +1. Counted from the valence-band top, the runs put the level (+2/0) at 0.43 eV.", "Its structure at a charge of +1 isn't described here, and may differ by bonds that are broken or made. Only the nearest neighbours are listed, so longer bonds may be left out. HSE06 often makes so wide a gap too narrow, by a few tenths of an eV or, in the widest, by over 2 eV, so levels may lie further from one edge or both than is given, and one just inside the true gap may be missed. The edges' error also passes into the formation energies of charged states, and of those with a shallow or localised carrier."]}, "run_times": {"this_property": ["Our DFT code, r²SCAN single point, 8 runs: from 6 s (10 atoms, 98 k-points) to 73 s (90 atoms, 1 k-point, spin-polarised) on 4 vCPUs (Intel Xeon), summing to 4.8 min.", "Our DFT code, HSE06 single point with band energies (10 atoms, 98 k-points, bands at 5 k-points): 22 s on 16 vCPUs (AMD EPYC).", "Our DFT code, r²SCAN single point with band energies, 2 runs (10 atoms, 243 k-points): 4 s (bands at 4 k-points) and 4 s (bands at 19 k-points) on 4 vCPUs.", "Our DFT code, r²SCAN DFPT Γ-point phonons, permittivity and Born charges with their ground state (10 atoms, 192 k-points, further k-points of its own for the field's response): 4 s on one H100 GPU.", "pydefect, finite-size charge corrections, 34 runs: 2 to 5 s each on 4 vCPUs (AMD EPYC), summing to 93 s.", "Its runs, timed or not, include those on the perfect crystal, and any on an element, but not those behind its hull of competing phases."]}}